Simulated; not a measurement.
{"formula": "Ti4CoNi", "space_group": "P4/mmm", "property": "optical response and colour of a metal", "method": {"name": "r²SCAN", "program": "dft", "known_error": "In our tests on 21 metals, its reflectance near 633 nm missed the measured one by 4 percentage points in the median, but by 19 to 28 in copper, TiN and AuAl₂, and in an earlier test by 38 in VN."}, "notes": ["The spectrum is that of independent particles, without local fields or spin–orbit coupling. The free electrons' damping isn't calculated, but taken as 0.1 eV. The transitions between bands are smeared by 0.1 eV, and their lifetimes, which would smooth peaks and dips, are left out.", "A reflectance is a flat surface's at normal incidence, and the colour is that of its mirror reflection in daylight. They and ε are means over polarisations. The film is free-standing and has that mean ε, and the sunlight is AM1.5G. The sphere is far smaller than the wavelength, and a value for a range is a mean over photon energy. The dip is the lowest clear local minimum from 390 to 750 nm, and its place is only rough.", "These are the figures of the magnetic order that is given, and can change much with that order. The plasma energy and colour can be far off if the moments are false.", "The lowest plasmon is taken as the first energy at which ε₁ rises through zero with an ε₂ under 2, or under 5 if that zero is sharp. The strongest peak of energy loss can lie far higher. Over 8 eV ε₁ often grazes zero, so the plasmon can be many eV wide, and another zero could have counted. Its energy hasn't been tested against measurement.", "The remaining notes are on the crystal's structure and ground state.", "r²SCAN puts the magnetic metals Cr, Fe and Co too low in energy beside many of their compounds, so one that has been made can seem unstable, most of all where that element is among its competing phases.", "r²SCAN can give a metal moments that are too large, or that the real one lacks, and can choose the wrong order."], "caution": "The crystal's structure or ground state is in some doubt; see the notes after the results.", "values": {"unscreened_plasma_energy_of_free_electrons_eV": 4.14, "least_unscreened_plasma_energy_over_polarisations_eV": 3.4, "polarisation_of_plasmon_and_onset": "across c", "lowest_plasmon_eV": 16.19, "interband_onset_eV": null, "reflectance_percent": {"450 nm": 52, "550 nm": 57, "633 nm": 56, "650 nm": 56}, "permittivity_at_633_nm": {"ε1": 1.8, "ε2": 25}, "dip_in_reflectance": {"wavelength_nm": 430, "reflectance_percent": 49}, "interband_ε2": {"0.5 eV": 58, "0.75 eV": 45, "1 eV": 35, "1.25 eV": 36, "1.5 eV": 33, "2 eV": 26, "3 eV": 16, "5 eV": 9.5}, "colour_CIELAB": {"L*": 80, "a*": -2, "b*": 5, "C*": 5}, "sunlight_absorbed_by_an_opaque_piece_percent": 40, "daylight_through_a_10_nm_film_percent": 18, "width_of_hyperbolic_range_eV": 0.0, "absorption_of_a_small_sphere_in_water_um2_per_um3": {"400 to 700 nm": 13, "700 to 1350 nm": 4.3}, "mean_interband_ε2_from_800_to_2500_nm": 40}, "structure": {"cell": {"a": 2.994, "c": 9.647}, "sites": [["Ti", "2g", 0, 0, 0.3425], ["Ti", "2h", 0.5, 0.5, 0.155], ["Co", "1a", 0, 0, 0], ["Ni", "1d", 0.5, 0.5, 0.5]], "relaxed_in": "r²SCAN", "starting_structure": "a calculated one from the Open Quantum Materials Database"}, "ground_state": {"method": "r²SCAN", "program": "dft", "energy_above_hull_meV_per_atom": 9, "magnetic_order": "ferromagnetic", "kind_of_order_is_decided_in_this_method": false}, "notes_on_the_results": {"notes": ["The free electrons' plasma energy is 4.14 eV (4.5 across c and 3.4 along c). The plasmon is given for light polarised across c, where the crystal conducts best. That polarisation's ε₁ first rises through zero at 0.88 eV, but with an ε₂ of 39 that is too damped to count as a plasmon. The lowest zero that is sharp, or has little loss, is the plasmon at 16.19 eV.", "Up to 8 eV, the mean ε₂ of the transitions between bands has a local peak of 19 at 3.3 eV. For light polarised across c, the ε₂ of the transitions between bands is already over 1 at 0.3 eV, the lowest energy that is looked at, so no onset is given. A clear window, in which it stays under 1 just above the plasmon, is looked for only where the plasmon lies under 5 eV.", "At 633 nm, depending on the polarisation, it reflects 57% across c and 54% along c, a contrast of 3 points.", "The absorption of a small sphere of it in water has no strong, clear peak between 0.5 and 5 eV, but rises to 50 μm² per μm³ by 5 eV. The sphere's plasmon needs ε₁ near −3.5 and a small ε₂.", "From 2.07 eV to 3.11 eV, ε₁ is negative for one polarisation and positive for another, and that is the widest of several such stretches. But to count as hyperbolic it has to be larger in size than ε₂ in both, and no such range is 0.05 eV wide. Within that stretch it comes nearest at 2.78 eV, where ε is −2.4 + 15i across c and 2.3 + 16i along c.", "The remaining notes are on the crystal's structure and ground state.", "The magnetic order is undecided, since the lowest states are too close to rank with confidence."]}, "run_times": {"this_property": ["r²SCAN single point with independent-particle optics (6 atoms, 1,152 k-points, 102 bands, k·p interpolation between the k-points, spin-polarised): 2.6 min on 4 vCPUs (AMD EPYC)."]}}